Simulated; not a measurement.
{"formula": "BaMgAsF", "space_group": "P4/nmm", "property": "point defect", "of": {"defect": "Li on Mg's site"}, "method": {"name": "HSE06 supercell at one k-point, with the atoms held where r²SCAN left them after a search in PBEsol, and corrected for its size", "program": "VASP 6.6.1, with our DFT code for the band gap and the permittivities, and pydefect 0.10.1 for the correction"}, "notes": ["Charges from +1 to −1 were calculated, in a supercell of 48 atoms whose images lie 9.8 Å apart. There, at one mean-value k-point, away from Γ, VASP relaxed eight defect structures with PBEsol, and then, with r²SCAN, the best at each charge that the defect held. A relaxation stops, often at its first step in the second functional, once it is predicted to gain under 4 meV more in the first or 8 meV in the second, and that gain is counted. One that runs out of steps may have up to 50 meV left. The size correction (after Kumagai and Oba) uses a static permittivity of 13.1 to 13.7 by axis.", "Only the nearest neighbours are listed, so longer bonds may be left out.", "The remaining notes are on the crystal's structure and ground state.", "The gap in r²SCAN is typically 20 to 30% too narrow, by our tests."], "caution": "Some of these results are doubtful; see the notes after them.", "structure": {"origin_choice": 2, "cell": {"a": 4.397, "c": 9.608}, "sites": [["Ba", "2c", 0.25, 0.25, 0.346], ["Mg", "2a", 0.75, 0.25, 0], ["As", "2c", 0.25, 0.25, 0.8401], ["F", "2b", 0.75, 0.25, 0.5]], "relaxed_in": "r²SCAN", "starting_structure": "a calculated one, made by putting other elements into a structure from the Materials Project or the Crystallography Open Database and relaxing it with the learned potential PET-OMat"}, "values": {"host_band_gap_eV": 2.2, "stable_charges": [0, -1], "transition_levels": [{"charges": "0/-1", "above_valence_band_eV": null, "below_conduction_band_eV": null}]}, "ground_state": {"method": "r²SCAN", "program": "our DFT code", "energy_above_hull_meV_per_atom": 0, "magnetic_order": "none"}, "notes_on_the_results": {"notes": ["VASP then ran HSE06 on two of the defect's structures and on the perfect cell, with the atoms held. Those are the states that were stable in r²SCAN or might become so, and the hybrid hasn't tested any other charge. The valence-band top is the perfect cell's highest level, moved by r²SCAN's step from its k-point to the true top, and the gap of 2.2 eV is HSE06's by our DFT code.", "A carrier is widely spread in the hybrid. In so small a cell its exchange with itself and the size correction then make its level too deep, so that isn't settled. In our tests such acceptors came out 0.15 to 0.35 eV deeper than measured.", "As the Fermi level rises through the gap, the defect's charge goes from 0 to −1. (0/−1) isn't settled, and came out 0.26 eV above the valence-band top and 1.94 eV below the conduction-band bottom. No positive state was found to be stable in the gap.", "Counting from the valence-band top, the study from r²SCAN's energies, in the same gap, has (0/−1) shallow, about 0.086 eV from the valence-band top by a hydrogen-like model.", "At a charge of −1, it has 4 As at 2.71 Å and 4 Mg at 3.03 Å, where Mg had 4 As at 2.68 Å and 4 Mg at 3.11 Å. At a charge of 0, with one unpaired electron, it has 4 As at 2.68 to 2.72 Å and 4 Mg at 3.04 Å, where Mg had 4 As at 2.68 Å and 4 Mg at 3.11 Å.", "At a charge of 0 a carrier has a wide orbital, which in so small a cell gains up to 0.12 eV too much by exchange with itself, so it may be bound that much less."], "on_the_method": {"known_error": "Only two deep acceptors' levels were checked, which were 0.06 and 0.13 eV deeper than measured."}}, "run_times": {"this_property": ["Our DFT code, r²SCAN single point (8 atoms, 64 k-points): 8 s on 4 vCPUs (AMD EPYC).", "Our DFT code, HSE06 single point (8 atoms, 64 k-points): 23 s on 16 vCPUs (AMD EPYC).", "Our DFT code, r²SCAN single point with band energies (8 atoms, 147 k-points, bands at 4 k-points): 8 s on 4 vCPUs (AMD EPYC).", "Our DFT code, r²SCAN DFPT Γ-point phonons, permittivity and Born charges with their ground state (8 atoms, 72 k-points, further k-points of its own for the field's response): 32 s on 16 vCPUs (AMD EPYC).", "pydefect, finite-size charge corrections, 8 runs: 2 to 4 s each on 4 vCPUs, summing to 21 s.", "Its runs, timed or not, include those on the perfect crystal, and the semilocal search for the defect's structures."]}}